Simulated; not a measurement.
{"formula": "CsTe4Se2", "space_group": "P1", "property": "relaxed structure and formation energy", "method": {"name": "r²SCAN+rVV10", "program": "dft", "known_error": "On compounds with a large volume per atom in our tests, it missed measured formation enthalpies by 0.06 eV per atom and volumes by 1.7% on average. Its competing phases and elements may have used any of our builds. Put on one zero, their energies agreed within 0.13 meV per atom in nine of ten, but about one magnetic run in fifty ended in another state."}, "notes": ["The values with spin–orbit coupling rest on a further run, with no atom moved. All the others leave it out.", "The hull is built from a list of measured and predicted phases of these elements, in the same method. Most of those were relaxed by a learned potential and then loosely by DFT, which in a few left the potential's cell as it was.", "A label such as Cs1 counts that element's sites, in the structure's order.", "The formation energy is relative to bcc Cs, trigonal Te and trigonal Se.", "Our list of phases has no other structure of this formula, so none was compared.", "Without spin–orbit coupling, a narrow gap in r²SCAN+rVV10 of a compound of Sb, Te, Hg or Tl can be too wide as well as too narrow."], "caution": "Some of these results are doubtful; see the notes after them.", "structure": {"cell": {"a": 7.226, "b": 8.436, "c": 9.552, "alpha": 105.97, "beta": 108.8, "gamma": 91.87}, "sites": [["Cs", "1a", 0, 0, 0], ["Cs", "1a", 0.3469, 0.7268, 0.6366], ["Te", "1a", 0.1582, 0.4142, 0.8419], ["Te", "1a", 0.2633, 0.6211, 0.1451], ["Te", "1a", 0.4674, 0.2552, 0.5646], ["Te", "1a", 0.5281, 0.2381, 0.8609], ["Te", "1a", 0.5956, 0.1179, 0.1926], ["Te", "1a", 0.7599, 0.5302, 0.2585], ["Te", "1a", 0.816, 0.7286, 0.5576], ["Te", "1a", 0.8723, 0.1091, 0.4741], ["Se", "1a", 0.0903, 0.425, 0.2659], ["Se", "1a", 0.1773, 0.0066, 0.4065], ["Se", "1a", 0.4886, 0.8177, 0.0333], ["Se", "1a", 0.803, 0.5534, 0.7402]], "relaxed_in": "r²SCAN+rVV10", "before_relaxation": {"source": "a calculated one from the Alexandria database", "space_group": "P1", "cell": {"a": 7.419, "b": 8.916, "c": 9.692, "alpha": 106.88, "beta": 108.64, "gamma": 93.26}, "sites": [["Cs", "1a", 0, 0, 0], ["Cs", "1a", 0.3387, 0.7204, 0.6162], ["Te", "1a", 0.1478, 0.4355, 0.8208], ["Te", "1a", 0.249, 0.6359, 0.1259], ["Te", "1a", 0.4718, 0.2617, 0.5604], ["Te", "1a", 0.5054, 0.2756, 0.8597], ["Te", "1a", 0.6156, 0.1236, 0.1948], ["Te", "1a", 0.7358, 0.5321, 0.2221], ["Te", "1a", 0.8061, 0.7227, 0.5311], ["Te", "1a", 0.8795, 0.1075, 0.4738], ["Se", "1a", 0.0633, 0.4412, 0.2293], ["Se", "1a", 0.1809, 0.0145, 0.4117], ["Se", "1a", 0.4757, 0.8375, 0.0236], ["Se", "1a", 0.7955, 0.5589, 0.7134]]}}, "values": {"formation_energy_eV_per_atom": -0.334, "energy_above_hull_meV_per_atom": 56, "cohesive_energy_eV_per_atom": 2.65, "band_gap_eV": 0.86, "gap_is_direct": false, "least_direct_gap_eV": 0.97, "density_g_per_cm3": 5.07, "volume_Å3_per_atom": 37.52, "magnetic_order": "none", "formation_energy_with_spin_orbit_eV_per_atom": -0.334, "band_gap_with_spin_orbit_eV": 0.82, "least_direct_gap_with_spin_orbit_eV": 0.89, "dimensions_of_bonding": 3, "is_polar": true, "nearest_neighbours_Å": {"Te–Se": 2.51, "Te–Te": 2.77, "Cs–Se": 3.44}, "neighbours": {"Cs1": "5 Se at 3.66 to 4.10 Å and 6 Te at 3.94 to 4.42 Å [1 more Te at 4.76 Å]", "Cs2": "4 Se (1 at 3.44, 2 at 3.60 and 1 at 3.63 Å) and 5 Te at 3.66 to 4.20 Å [2 more Te at 4.36 to 4.49 Å]", "Te1": "2 Te at 2.78 and 3.08 Å, 1 Se at 2.85 Å and 2 Cs at 4.12 and 4.42 Å", "Te2": "2 Se at 2.73 and 2.91 Å, 1 Te at 2.78 Å and 1 Cs at 4.11 Å", "Te3": "2 Se at 2.65 and 3.11 Å, 1 Te at 2.77 Å and 1 Cs at 4.02 Å", "Te4": "2 Te at 2.77 and 3.08 Å (86° apart) and 2 Cs at 4.05 and 4.20 Å", "Te5": "1 Se at 2.51 Å, 1 Te at 2.81 Å (Se–Te–Te 105°) and 2 Cs at 3.94 and 4.06 Å", "Te6 and Te8": "1 Se at 2.56 to 2.60 Å and 1 Te at 2.78 to 2.81 Å (Se–Te–Te 105 to 106°)", "Te7": "1 Se at 2.60 Å, 1 Te at 2.78 Å (Se–Te–Te 112°) and 3 Cs (1 at 3.66, 1 at 3.70 and 1 at 3.97 Å)", "Se1 and Se2": "2 Te at 2.56 to 2.73 Å (105 to 106° apart) and 2 Cs at 3.60 to 3.67 Å", "Se3": "2 Te at 2.51 and 2.91 Å (116° apart) and 3 Cs (1 at 3.44, 1 at 3.85 and 1 at 4.10 Å)", "Se4": "3 Te (1 at 2.60, 1 at 2.85 and 1 at 3.11 Å) and 2 Cs at 3.60 and 3.82 Å"}, "lowest_mixture_of_other_formulas": [{"formula": "Cs2TeSe4", "space_group": "C2/m", "share_of_atoms": 0.5, "formation_energy_eV_per_atom": -0.78, "structure_is_by_analogy": true}, {"formula": "Te", "share_of_atoms": 0.5}], "energy_above_that_mixture_meV_per_atom": 56}, "notes_on_the_results": {"notes": ["DFT reaches this structure both by itself and after a learned potential has taken the relaxation's first steps. No distortion of lower symmetry was looked for, except any that an order of spins or orbitals brings, so the crystal may be unstable against one.", "The crystal's relaxation moved far from the starting structure.", "No moments survive from a start with parallel spins.", "The band gap is indirect, from the zone-boundary point k = (0.5, 0, −0.5) to Γ. The least direct gap lies at the zone-boundary point k = (0.5, 0, −0.5). Here k is in the reciprocal axes of the conventional cell."]}, "run_times": {"relaxation_and_ground_state": ["The learned potential PET-MAD, first guess at the structure, which DFT may not use (14 atoms): 12 s on 4 vCPUs (Intel Xeon).", "r²SCAN+rVV10 single point, 2 runs (14 atoms, 18 k-points, spin-polarised): 30 to 51 s each on 4 vCPUs (Intel Xeon 6975P-C).", "r²SCAN+rVV10 single point (14 atoms, 36 k-points): 16 s on 16 vCPUs (AMD EPYC).", "r²SCAN+rVV10 relaxation, 2 runs (14 atoms): 1.7 min (18 k-points, 10 steps) and 4.0 min (36 k-points, 12 steps) on 4 vCPUs (Intel Xeon).", "r²SCAN+rVV10 relaxation (14 atoms, 80 k-points, 2 steps): 32 s on 16 vCPUs (AMD EPYC).", "r²SCAN+rVV10 single point with band energies (14 atoms, 48 k-points, bands at 155 k-points): 45 s on 16 vCPUs (AMD EPYC).", "r²SCAN+rVV10 single point with band energies (14 atoms, 48 k-points, bands at 30 k-points): 3.2 min on 4 vCPUs (AMD EPYC 7R32).", "r²SCAN+rVV10+SOC single point with band energies (14 atoms, 36 k-points, bands at 13 k-points): 5 s on one H100 GPU.", "Together these used 67 vCPU-minutes and 5 s of an H100."]}}